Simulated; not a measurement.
{"series": "Crystals of Sn with 3 ligands bound by 1 C, 1 ligand bound by 1 Cl", "what_changes": "the ligands, or the crystal's form", "about": "These values are gathered from the members' own records, and the series may have further members that aren't given here. A pair of members is compared in the methods that have both. The methods disagree on it if two put it in opposite orders, each by more than any stated margin, and it's otherwise too close to tell if one is within that margin. Signs are counted likewise. A percentage is null where the mean size is within the margin. Agreement between methods doesn't show that they're right.", "quantities": [{"quantity": "the static energy of sublimation, in kJ/mol", "methods_and_checks": ["Plane-wave PAW DFT in VASP 6.6.1, at 520 eV, without spin–orbit coupling. rev-vdW-DF2 relaxed the crystal, with its cell and in its starting symmetry unless a mode at Γ proved clearly unstable, and the free molecule. r²SCAN-D4, r²SCAN+rVV10 and, in all but the dearest crystals, PBE0-D4 are single points on those structures. The compound is taken to stay this crystal and to evaporate whole: melting, other crystal forms, the loss of a ligand and decomposition weren't calculated, so a value doesn't show that it can be sublimed. In a check against measurements, rev-vdW-DF2 met our marks for enthalpies and temperatures, but missed our mark for changes between like compounds. They're mostly halides, carbonyls, cyclopentadienyls and β-diketonates, with no amide or alkoxide. Some vibrations, single points and gases' shapes were redone after its first scores. On 69 measured crystals the enthalpy's mean error was 13% in rev-vdW-DF2, 13% in r²SCAN-D4, 19% in r²SCAN+rVV10 and 11% in PBE0-D4, with biases of +8%, +3%, +17% and +3%. Part of that is the measurements', as two of one compound differ by 13% on average, in the 39 that have several. In rev-vdW-DF2 the change between 92 like pairs was off by 14 kJ/mol (81% of its mean size), with the right sign in 40 of the 53 changes of 10 kJ/mol or more. On 29, the kelvins at which a measured pressure is reached were off by 8%, 12%, 8% and 12%, in that order of methods, and the pressures by a mean 1.0, 1.6, 1.0 and 1.7 powers of ten. For the 16 metal-organics, hypothetical packings included, log10 of the calculated pressure over the measured one averaged +1.2, +1.9, +0.1 and +2.4, and 9 M(acac)3's entropies of sublimation were 12 to 20% too high, which r²SCAN+rVV10's high enthalpies offset. Hypothetical packings were off by 24% in 25 enthalpies and 15% in 6 temperatures, in rev-vdW-DF2. The worst temperature, ZrBr4's, was off by -44%."], "members": [{"member": "Sn(C6H11)3Cl (C6H11 is [CH-]1CCCCC1) in P2_1/c, COD 4313810", "note": "The crystal's energy on its relaxation's coarser mesh and grids differs by 4% of the static energy, so the crystal's structure and any entropy are less sure.", "rev-vdW-DF2": 144.6, "r²SCAN-D4": 125.0, "r²SCAN+rVV10": 144.6, "PBE0-D4": 121.3}, {"member": "Sn(C6H11)3Cl (C6H11 is [CH-]1CCCCC1) in P2_1/m, COD 4313815", "note": "In the relaxed crystal Sn–Cl is over 4% from the measured length, so the spin, the functional or the measured structure may be wrong. One k-point may be too few for the crystal's vibrations (its gap is 4.1 eV, and their cell has forces of up to 0.13 eV/Å), so the entropy and its lowest modes are less sure.", "rev-vdW-DF2": 146.7, "r²SCAN-D4": 125.9, "r²SCAN+rVV10": 146.3, "PBE0-D4": 121.3}], "agreement": {"margin": 2.0, "all methods": {"on_each_member's_sign": {"agree": 2, "disagree": 0}, "on_each_pair's_order": {"agree": 0, "disagree": 0, "too_close_to_tell": 1}}, "r²SCAN-D4 against rev-vdW-DF2": {"on_each_member's_sign": {"agree": 2, "disagree": 0}, "on_each_pair's_order": {"agree": 0, "disagree": 0, "too_close_to_tell": 1}, "mean_difference": -20.2, "mean_absolute_difference_as_percent_of_the_mean_size": 13.9, "mean_absolute_difference_in_changes_between_members_as_percent_of_their_mean_size": 57.1}, "r²SCAN+rVV10 against rev-vdW-DF2": {"on_each_member's_sign": {"agree": 2, "disagree": 0}, "on_each_pair's_order": {"agree": 0, "disagree": 0, "too_close_to_tell": 1}, "mean_difference": -0.2, "mean_absolute_difference_as_percent_of_the_mean_size": 0.1, "mean_absolute_difference_in_changes_between_members_as_percent_of_their_mean_size": 19.0}, "PBE0-D4 against rev-vdW-DF2": {"on_each_member's_sign": {"agree": 2, "disagree": 0}, "on_each_pair's_order": {"agree": 0, "disagree": 0, "too_close_to_tell": 1}, "mean_difference": -24.3, "mean_absolute_difference_as_percent_of_the_mean_size": 16.7, "mean_absolute_difference_in_changes_between_members_as_percent_of_their_mean_size": 100.0}}}]}